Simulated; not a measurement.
{"molecule": "AlH(NiPr2)", "what": "The cross section and rate for the ionisation of (diisopropylamido)hydridoaluminium by electrons, with its polarisability, in the gas", "formula": "C6H15AlN", "ligands": {"NiPr2": "diisopropylamido"}, "about": "Each species is calculated as one molecule in vacuum, in its lowest form found. Molecules are chosen to fill series, and some have never been made.", "series": ["The ions of MH(NiPr2), in the gas", "The ions of Al(NiPr2)X, in the gas", "The ions of AlHX, in the gas"], "method": {"structure": "The lowest form found of the neutral, a doublet, from starts that the learned potential OrbMol-v2 proposed. It was relaxed in ωB97X-D3(BJ), in PySCF.", "cross_section": "The binary-encounter-Bethe (BEB) model of Kim and Rudd (Phys. Rev. A 50, 3954), a formula with no fitted constant, on the binding and kinetic energies of Hartree–Fock orbitals from PySCF 2.15.1. Those are in def2-TZVP. The level with the largest share (97%) of the orbital that ωB97X-D3(BJ)'s ion lacks is moved to ωB97M-V's vertical ionisation energy, as is any that lies above that, and the others keep Hartree–Fock's energies, which are often too deep. The rates depend strongly on those levels, so they're rougher than the peak. It's the total over all the ions that a collision gives, but leaves out excitation followed by autoionisation. Orbitals of like energies are listed together. Atoms beyond Ne have that basis uncontracted, and SBKJC core potentials, after Huo and Kim (Chem. Phys. Lett. 319, 576). Ionisation from those cores is left out.", "on_G₀W₀'s_levels": "The same sum, on ωB97X-D3(BJ)'s orbitals in that basis, with their binding energies from PySCF's G₀W₀ (density-fitted, by analytic continuation), and with no level moved. Each estimates a band of the photoelectron spectrum, without spin–orbit coupling, though beyond about 20 eV a real band often breaks up into satellites. Levels that DFT puts deeper than 40 eV only keep DFT's energies, and are marked so. A level's make-up is Löwdin's, in the free atoms' orbitals. Each spin has levels of its own, which only roughly stand for the ion's multiplets.", "dipole_and_polarisability": "ωB97M-V without its VV10 term, in PySCF, with all electrons in x2c-TZVPPall and diffuse functions. The polarisability is the electronic part alone, from the dipole in small static fields."}, "checks_against_measurements": ["On 13 measured peak cross sections of main-group molecules (etchants, CO2 and halides of Si, Ga, Ge and Sn), BEB on Hartree–Fock's levels is off by a mean of 1.54 Å² (20.6%), and it misses the limits that were set beforehand (20% in values, 50% in their differences, and 85% of those with the right sign). Its mean signed error is -9.8%, and its largest is 3.71 Å². Its differences between related molecules are 38% off, and 10 of the 11 that are clearly not zero have the right sign. On those 13, BEB on G₀W₀'s levels is off by 22.7%, and misses the limits too. On 7 more (alcohols, oxides of nitrogen and C2H2), which are too few to judge, the two are off by 12.5% and 20.6%, or 16.1% and 19.5% with a rough value for SiMe4.", "The rates, and the cross sections away from the peak, aren't checked.", "On 240 measured photoelectron bands up to 20 eV, of 50 small closed-shell molecules with no metal (matched in order), G₀W₀ is off by a mean of 0.24 eV (1.6%) and at most 1.0 eV, which passes the limit of 3% that was set beforehand. On 58 measured first bands of closed shells, many with heavy atoms, G₀W₀ is off by a mean of 0.15 eV (1.3%) and at most 0.5 eV, which passes the limit of 3% that was set beforehand. Radicals' aren't checked.", "On 16 measured polarisabilities (of hydrides, halides, three metallocenes and OsO4), ωB97M-V is off by a mean of 0.31 Å³ (3.6%), which passes the limit of 6% that was set beforehand, as do its trends. It had no case like this one, so this counts as unchecked."], "vertical_ionisation_energy_eV": {"ωB97M-V": 7.05, "PBE0-D3(BJ)": 7.22, "r²SCAN-D4": 7.23, "B2GP-PLYP-D3(BJ)": 7.13, "CCSD(T)": 7.17}, "Hartree–Fock_orbitals_[binding_eV,kinetic_eV,electrons]": [[8.0, 13.3, 1, "moved to the ionisation energy"], [9.3, 42.5, 2], [11.5, 25.9, 1], [11.9, 31.0, 1], [12.3, 27.5, 1], [12.6, 32.1, 2], [12.9, 34.1, 2], [13.1, 24.1, 1], [13.5, 32.1, 4], [14.5, 27.3, 5], [14.7, 24.4, 1], [15.1, 28.1, 2], [15.6, 26.8, 2], [16.0, 27.6, 4], [16.9, 28.6, 2], [18.0, 27.2, 2], [20.3, 34.8, 2], [22.1, 34.8, 2], [25.3, 34.9, 4], [26.6, 40.3, 2], [28.7, 36.1, 2], [32.3, 43.3, 2], [305.5, 435.9, 12], [422.3, 601.9, 2]], "BEB_cross_section_Å²": {"8 eV": 0.24, "10 eV": 0.814, "12 eV": 1.5, "15 eV": 3.36, "20 eV": 8.11, "30 eV": 15.0, "50 eV": 20.5, "70 eV": 21.5, "100 eV": 20.8, "200 eV": 16.2, "500 eV": 9.41, "1000 eV": 5.67}, "its_peak": {"eV": 72, "Å²": 21.5}, "BEB_rate_coefficient_for_Maxwellian_electrons_m³_per_s": {"kT = 2 eV": {"value": 1e-15, "with_the_methods'_highest_and_lowest_ionisation_energies": [9.2e-16, 1e-15]}, "kT = 3 eV": {"value": 5.8e-15, "with_the_methods'_highest_and_lowest_ionisation_energies": [5.5e-15, 5.8e-15]}, "kT = 5 eV": {"value": 3.2e-14, "with_the_methods'_highest_and_lowest_ionisation_energies": [3.1e-14, 3.2e-14]}, "kT = 10 eV": {"value": 1.5e-13, "with_the_methods'_highest_and_lowest_ionisation_energies": [1.5e-13, 1.5e-13]}}, "on_G₀W₀'s_levels": {"G₀W₀_levels_[binding_eV,kinetic_eV,electrons,make-up]": [[7.6, 14.3, 1, "51% Al 3p, 27% Al 3s"], [8.4, 43.0, 2, "68% N 2p"], [10.8, 30.0, 1, "37% H 1s, 24% N 2p"], [11.1, 31.9, 1, "36% H 1s, 27% C 2p"], [11.6, 29.1, 1, "42% H 1s, 42% C 2p"], [11.8, 32.8, 1, "47% C 2p, 39% H 1s"], [12.0, 28.8, 1, "43% C 2p, 38% H 1s"], [12.1, 34.6, 2, "74% C 2p, 24% H 1s"], [12.3, 25.6, 1, "41% H 1s, 37% C 2p"], [12.7, 32.8, 4, "56% C 2p, 31% H 1s"], [13.7, 27.6, 5, "56% C 2p, 37% H 1s"], [13.8, 24.4, 1, "37% C 2p, 37% H 1s"], [14.2, 28.9, 2, "70% C 2p, 27% H 1s"], [14.7, 28.1, 4, "57% C 2p, 25% H 1s"], [14.9, 27.4, 2, "64% C 2p, 28% H 1s"], [15.6, 29.3, 2, "58% C 2p, 20% H 1s"], [16.5, 28.2, 2, "58% C 2p, 20% H 1s"], [18.2, 34.9, 2, "34% C 2p, 26% H 1s"], [19.8, 35.6, 2, "30% C 2s, 28% H 1s"], [22.3, 35.7, 4, "48% C 2s, 33% H 1s"], [23.1, 41.4, 2, "36% C 2s, 22% H 1s"], [24.9, 37.0, 2, "61% C 2s, 21% H 1s"], [27.4, 43.7, 2, "35% C 2s, 34% N 2s"], [279.6, 435.5, 12, "99% C 1s", "DFT's"], [391.3, 601.4, 2, "100% N 1s", "DFT's"]], "BEB_cross_section_Å²": {"8 eV": 0.0845, "10 eV": 0.768, "12 eV": 1.58, "15 eV": 4.17, "20 eV": 9.73, "30 eV": 17.4, "50 eV": 23.2, "70 eV": 24.1, "100 eV": 23.1, "200 eV": 17.9, "500 eV": 10.3, "1000 eV": 6.19}, "its_peak": {"eV": 69, "Å²": 24.1}, "BEB_rate_coefficient_for_Maxwellian_electrons_m³_per_s": {"kT = 2 eV": 1e-15, "kT = 3 eV": 6.5e-15, "kT = 5 eV": 3.7e-14, "kT = 10 eV": 1.8e-13}, "agreement": "Its first level, at 7.58 eV, is 7% above ωB97M-V's vertical ionisation energy. Its peak is 12% above that on Hartree–Fock's levels, and its rate at kT = 3 eV is 11% above theirs."}, "in_ωB97M-V": {"dipole_moment_D": 1.28, "mean_polarisability_Å³": 18.1}, "atoms_in_ωB97X-D3(BJ)_Å": "Al 0.000 0.000 0.000; H 1.290 -0.936 -0.226; C -1.691 2.079 2.075; C -1.965 0.573 2.028; C -3.167 0.255 1.134; N -0.772 -0.174 1.602; C -0.206 -1.111 2.586; C 0.303 -0.401 3.845; C -1.170 -2.253 2.929; H -2.571 2.639 2.432; H -0.842 2.297 2.740; H -1.439 2.453 1.068; H -2.225 0.253 3.050; H -2.964 0.565 0.094; H -4.073 0.785 1.471; H -3.373 -0.826 1.130; H 0.673 -1.568 2.098; H 1.034 0.378 3.581; H -0.520 0.078 4.402; H 0.790 -1.117 4.527; H -1.479 -2.784 2.015; H -0.691 -2.978 3.606; H -2.078 -1.881 3.431", "run_times": ["ωB97X-D3(BJ) relaxations of a neutral species, with its vibrations, and its single points in four functionals and with spin–orbit coupling, and its ions at that structure, its Hartree–Fock orbitals and its dipole in small fields, in PySCF (23 atoms): 2,218 s on 8 vCPUs (AMD EPYC).", "ωB97X-D3(BJ) single points of a neutral and its cation, with the neutral's Hartree–Fock orbitals and G0W0 levels, in PySCF (23 atoms): 293 s on 8 vCPUs (AMD EPYC)."]}